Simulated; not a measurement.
{"formula": "Sn6GeF16", "space_group": "C2/c", "property": "relaxed structure and formation energy", "method": {"name": "r²SCAN+rVV10", "program": "dft", "known_error": "On layered crystals in our tests, it missed measured formation enthalpies by 0.08 eV per atom and volumes by 1.9% on average; but in 131 F-rich crystals, r²SCAN+rVV10, mostly without a U, made every volume smaller than the measured one, by 6% on average. Its competing phases and elements may have used any of our builds. Put on one zero, their energies agreed within 0.13 meV per atom in nine of ten, but about one magnetic run in fifty ended in another state."}, "notes": ["A learned potential took the relaxation's first steps, and DFT finished it. No distortion of lower symmetry was looked for, except any that an order of spins or orbitals brings, so the crystal may be unstable against one.", "The values with spin–orbit coupling rest on a further run, with no atom moved. All the others leave it out.", "The hull is built from a list of measured and predicted phases of these elements, in the same method. Most of those were relaxed by a learned potential and then loosely by DFT, which in a few left the potential's cell as it was.", "A label such as Sn1 counts that element's sites, in the structure's order.", "The formation energy is relative to grey Sn, diamond Ge and F₂ molecules.", "Our list of phases has no other structure of this formula, so none was compared.", "The gap of a halide in r²SCAN+rVV10 is typically 25 to 35% too narrow, by our tests."], "structure": {"cell": {"a": 17.626, "b": 7.593, "c": 10.849, "beta": 91.09}, "sites": [["Sn", "8f", 0.0682, 0.166, 0.3933], ["Sn", "8f", 0.1414, 0.3946, 0.0285], ["Sn", "8f", 0.2082, 0.0908, 0.6791], ["Ge", "4e", 0, 0.6727, 0.25], ["F", "8f", 0.0424, 0.3287, 0.5997], ["F", "8f", 0.0659, 0.1591, 0.8004], ["F", "8f", 0.0666, 0.4935, 0.7988], ["F", "8f", 0.1308, 0.0031, 0.5095], ["F", "8f", 0.1487, 0.1372, 0.2506], ["F", "8f", 0.1583, 0.3413, 0.4528], ["F", "8f", 0.2198, 0.4924, 0.1567], ["F", "8f", 0.2336, 0.368, 0.904]], "relaxed_in": "r²SCAN+rVV10", "before_relaxation": {"source": "a guess, made by putting other elements into another crystal's structure, and relaxing or resizing it with learned potentials", "space_group": "C2/c", "cell": {"a": 18.175, "b": 7.7, "c": 10.922, "beta": 90.87}, "sites": [["Sn", "8f", 0.0703, 0.1705, 0.3972], ["Sn", "8f", 0.1447, 0.3955, 0.0292], ["Sn", "8f", 0.2061, 0.0884, 0.6813], ["Ge", "4e", 0, 0.6693, 0.25], ["F", "8f", 0.0395, 0.333, 0.5986], ["F", "8f", 0.0646, 0.165, 0.7977], ["F", "8f", 0.0651, 0.495, 0.797], ["F", "8f", 0.1304, 0.0079, 0.5134], ["F", "8f", 0.1498, 0.1345, 0.2544], ["F", "8f", 0.1569, 0.3433, 0.4562], ["F", "8f", 0.2195, 0.4918, 0.1585], ["F", "8f", 0.2359, 0.3746, 0.9065]]}}, "values": {"formation_energy_eV_per_atom": -2.522, "energy_above_hull_meV_per_atom": 0, "cohesive_energy_eV_per_atom": 4.22, "band_gap_eV": 4.0, "gap_is_direct": true, "least_direct_gap_eV": 4.0, "density_g_per_cm3": 4.98, "volume_Å3_per_atom": 15.78, "magnetic_order": "none", "formation_energy_with_spin_orbit_eV_per_atom": -2.513, "band_gap_with_spin_orbit_eV": 3.98, "least_direct_gap_with_spin_orbit_eV": 3.98, "dimensions_of_bonding": 2, "is_polar": false, "nearest_neighbours_Å": {"Ge–F": 1.8, "Sn–F": 2.07}, "neighbours": {"Sn1": "6 F (3 at 2.07 to 2.16 and 3 at 2.61 to 2.78 Å) [distorted SnF₃ trigonal pyramid]", "Sn2": "5 F (3 at 2.08 to 2.19 and 2 at 2.85 to 2.90 Å) [distorted SnF₃ trigonal pyramid; 3 more F at 3.03 to 3.10 Å]", "Sn3": "6 F (4 at 2.17 to 2.37 and 2 at 2.82 to 2.90 Å) [3 more F at 3.18 to 3.25 Å]", "Ge": "6 F (4 at 1.80 and 2 at 1.81 Å) [GeF₆ octahedron]", "F1": "1 Ge at 1.81 Å and 2 Sn at 2.61 and 2.85 Å", "F2 and F3": "1 Ge at 1.80 Å and 1 Sn at 2.67 to 2.78 Å (Ge–F–Sn 140 to 141°)", "F4": "2 Sn at 2.07 and 2.37 Å (127° apart)", "F5, F7 and F8": "2 Sn at 2.08 to 2.26 Å (124 to 142° apart)", "F6": "3 Sn (1 at 2.16, 1 at 2.19 and 1 at 2.82 Å, the nearest two 125° apart)"}, "shortest_distances_of_other_pairs_Å": {"Sn–Sn": 3.81, "Sn–Ge": 3.91}, "lowest_mixture_of_other_formulas": [{"formula": "SnF2", "space_group": "Pbcn", "share_of_atoms": 0.652, "formation_energy_eV_per_atom": -2.446, "structure_is_from": "our own calculations"}, {"formula": "SnGeF6", "space_group": "C2/c", "share_of_atoms": 0.348, "formation_energy_eV_per_atom": -2.628, "structure_is_from": "Alexandria"}], "energy_above_that_mixture_meV_per_atom": -13}, "notes_on_the_results": {"notes": ["Through its 6 F, Sn1 shares a face with 1 Sn, an edge with 1 Sn, and corners with 2 Sn (Sn–F–Sn 125 to 127°) and 3 Ge. Through its 5 F, Sn2 shares a face with 1 Sn, an edge with 1 Sn, and corners with 1 Sn (Sn–F–Sn 142°) and 2 Ge. Through its 6 F, Sn3 shares edges with 2 Sn, and corners with 3 Sn (Sn–F–Sn 125 to 142°) and 1 Ge. Through its 6 F, Ge shares corners with 12 Sn.", "The strongest bonds, judged by their lengths, form layers and separate GeF₆ groups, and the shortest contact between those is Sn–F at 2.61 Å.", "The SnF₂ in the mixture lies 5 meV per atom below a measured form, which is in space group C2/c (COD 1523455).", "The relaxed crystal is itself among the listed phases, one built by analogy with a form of TiSn₆F₁₆.", "No moments survive from a start with parallel spins.", "The band gap is direct, at a point near k = (1, 0.38, 0). Here k is in the reciprocal axes of the conventional cell."]}, "run_times": {"relaxation_and_ground_state": ["The learned potential PET-MAD, first guess at the structure, which DFT may not use (46 atoms): 22 s on 4 vCPUs (AMD EPYC).", "r²SCAN+rVV10 single point, 2 runs (46 atoms): 9 s (12 k-points) and 18 s (18 k-points, spin-polarised) on 16 vCPUs (AMD EPYC).", "r²SCAN+rVV10 relaxation, 2 runs (46 atoms): 25 s (64 k-points, 2 steps) and 42 s (18 k-points, 10 steps) on 16 vCPUs (AMD EPYC).", "r²SCAN+rVV10 single point with band energies, 2 runs (46 atoms, 18 k-points): 18 s (bands at 12 k-points) and 36 s (bands at 50 k-points) on 16 vCPUs (AMD EPYC).", "r²SCAN+rVV10+SOC single point with band energies (46 atoms, 12 k-points, bands at 11 k-points): 42 s on 16 vCPUs (AMD EPYC).", "Together these used 52 vCPU-minutes."]}}